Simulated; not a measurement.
{"formula": "Cs3Pm2BiSe6", "space_group": "C2/m", "property": "band gap", "method": {"name": "HSE06, without phonons or spin–orbit coupling, but for the values that name the coupling", "program": "Our DFT code (and our DFT code for the ground state's spin–orbit coupling)", "known_error": "In our tests on 56 compounds of Tl, Pb or Bi, HSE06 without spin–orbit coupling missed the measured gap by 0.5 eV on average, and was usually too wide."}, "notes": ["HSE06's band edges were sought on its k-mesh, at points where the ground state's bands lie at or near their edges, and where its own levels pointed to a narrower gap. So a place that symmetry doesn't fix is usually taken from those bands, and is only rough.", "Real 4f levels can lie within the gap, and absorb light below it.", "In our tests on 16 gaps under 4 eV, HSE06 with the coupling was 0.2 eV narrower than measured on average, and it can be 1 eV narrower in an ionic crystal.", "Coordinates of k are in the reciprocal axes of the conventional cell.", "The remaining notes are on the crystal's structure and ground state.", "Pm is calculated as trivalent, with its 4f electrons held in the core, so their moment and levels are left out. Its PAW file is pslibrary's, regenerated with an added f projector that was set by agreement with VASP."], "values": {"band_gap_eV": 2.94, "gap_type": "indirect", "valence_top_at": "near k = (0.17, 0.31, −0.28)", "conduction_bottom_at": "zone-boundary point k = (0, 1, 0)", "least_direct_gap_eV": 3.25, "least_direct_gap_at": "near k = (0.39, 0.39, −0.47)", "band_gap_with_spin_orbit_eV": 2.69, "least_direct_gap_with_spin_orbit_eV": 2.74}, "structure": {"cell": {"a": 7.483, "b": 12.963, "c": 8.687, "beta": 106.68}, "sites": [["Cs", "2a", 0, 0, 0], ["Cs", "4g", 0, 0.3342, 0], ["Pm", "4h", 0, 0.1668, 0.5], ["Bi", "2d", 0, 0.5, 0.5], ["Se", "4i", 0.2292, 0, 0.6918], ["Se", "8j", 0.2312, 0.3328, 0.6921]], "relaxed_in": "r²SCAN+rVV10", "starting_structure": "a calculated one from the Alexandria database"}, "ground_state": {"method": "r²SCAN+rVV10", "program": "Our DFT code, and our DFT code for spin–orbit coupling", "energy_above_hull_meV_per_atom": 0, "band_gap_eV": 2.49, "band_gap_with_spin_orbit_eV": 2.24, "magnetic_order_without_4f_moments": "none"}, "notes_on_the_results": {"notes": ["The gap with spin–orbit coupling is HSE06's, less the 0.25 eV that the coupling takes from the gap in r²SCAN+rVV10 on this structure. That is only an estimate. The least direct gap with it is estimated in the same way. HSE06 itself wasn't run with the coupling, which the build that ran it can't add with 4f electrons in the core.", "The remaining notes are on the crystal's structure and ground state.", "The earlier builds can't add it with PAW files that hold 4f electrons in the core. The two runs' gaps are 2.25 eV with the coupling and 2.50 eV without it, and the gap that is given adds that change to the ground state's own."]}, "run_times": {"this_property": ["Our DFT code, HSE06 single point with band energies (12 atoms, 3×3×3 k-mesh, bands at 7 k-points): 2.0 min on 16 vCPUs (AMD EPYC)."]}}